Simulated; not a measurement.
{"formula": "Sr4N2Te", "space_group": "Cmcm", "property": "electric field gradients and quadrupole couplings", "method": {"name": "r²SCAN+rVV10", "program": "dft", "known_error": "In our tests on 74 crystals, 83 quadrupole couplings of various elements lay typically 10% from the measured ones, and within 25% four times in five, though small ones can be far off."}, "notes": ["The gradients are for atoms at rest. Vzz is the tensor's principal value of largest size. A coupling is the size of eQVzz/h, for the isotope's tabulated quadrupole moment Q (Stone, IAEA, INDC(NDS)-0833, 2021). A site's number counts its element's sites in the structure's order.", "Spin–orbit coupling is left out, which can move the gradients at and beside Te. In our tests it moved some heavy elements' by next to nothing, and Bi's in Bi₂Se₃ by over half.", "The remaining notes are on the crystal's structure and ground state.", "Without spin–orbit coupling, a narrow gap in r²SCAN+rVV10 of a compound of Sb, Te, Hg or Tl can be too wide as well as too narrow."], "values": {"sites": {"Sr1": {"Vzz_1e21_V_per_m2": 12.2, "asymmetry": 0.09, "isotope": "87Sr", "quadrupole_coupling_size_MHz": 90.0, "highest_NQR_line_MHz": 15.0}, "Sr2": {"Vzz_1e21_V_per_m2": -18.5, "asymmetry": 0.4, "isotope": "87Sr", "quadrupole_coupling_size_MHz": 136, "highest_NQR_line_MHz": 22.4}, "Sr3": {"Vzz_1e21_V_per_m2": 6.6, "asymmetry": 0.5, "isotope": "87Sr", "quadrupole_coupling_size_MHz": 48.7, "highest_NQR_line_MHz": 7.94}, "N": {"Vzz_1e21_V_per_m2": -1.23, "asymmetry": 0.21, "Vzz_axis": "towards a neighbouring Sr", "isotope": "14N", "quadrupole_coupling_size_MHz": 0.61, "highest_NQR_line_MHz": 0.49}, "Te": {"Vzz_1e21_V_per_m2": -13.2, "asymmetry": 0.18}}}, "structure": {"cell": {"a": 4.074, "b": 13.152, "c": 13.29}, "sites": [["Sr", "4a", 0, 0, 0], ["Sr", "4c", 0, 0.4219, 0.25], ["Sr", "8f", 0, 0.2624, 0.5972], ["N", "8f", 0, 0.3601, 0.0665], ["Te", "4c", 0, 0.1086, 0.25]], "relaxed_in": "r²SCAN+rVV10", "starting_structure": "a calculated one from the Alexandria database"}, "ground_state": {"method": "r²SCAN+rVV10", "program": "dft", "energy_above_hull_meV_per_atom": 82, "magnetic_order": "none"}, "notes_on_the_results": {"notes": ["By Löwdin's projections, N's p orbital along the axis of Vzz holds 1.42 electrons, and the two across it 1.39 each on average. These counts move charge from anions to cations, so they compare only between sites with like neighbours, and to about 0.03 electron. In our tests an imbalance of under 0.2 electron followed the gradient poorly."]}, "run_times": {"this_property": ["r²SCAN+rVV10 single point with electric field gradients (14 atoms, 108 k-points): 23 s on 4 vCPUs (AMD EPYC).", "r²SCAN+rVV10 single point (14 atoms, 108 k-points): 38 s on 4 vCPUs (AMD EPYC).", "Together these used 4.1 vCPU-minutes."]}}